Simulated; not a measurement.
{"formula": "Li3Cr2ZrS6", "space_group": "C2/m", "property": "Bader charges", "method": {"name": "r²SCAN, with Bader's analysis of the density", "program": "our DFT code", "known_error": "In our tests on over 100 crystals, our DFT code's and VASP's mean charges of an element differed by 0.01 e in the median, and by about 0.3 e at most, in perchlorates, where our DFT code's match a calculation with all the electrons."}, "notes": ["A Bader charge is not an oxidation state: in a salt it's usually smaller, and in an alloy it also counts how the atoms share the space.", "Our own script averages the atoms' charges, and gives any maximum of the density on a bond between two like atoms of a non-metal or metalloid to those atoms.", "Electrons between the atoms, as in an electride, count as an atom's unless the density has a maximum there.", "The remaining notes are on the crystal's structure and ground state.", "Without a U, r²SCAN can turn an insulating sulfide or selenide with moments into a metal, as r²SCAN did GaV₄S₈ in our tests, though most such metals had no gap in HSE06 either.", "r²SCAN can give a metal moments that are too large, or that the real one lacks, and can choose the wrong order."], "values": {"mean_charges_e": {"Li": 0.9, "Cr": 1.35, "Zr": 2.19, "S": -1.27}, "mean_basin_volumes_Å3": {"Li": 3.6, "Cr": 10.3, "Zr": 12.2, "S": 26.5}}, "structure": {"cell": {"a": 6.186, "b": 10.812, "c": 6.385, "beta": 108.4}, "sites": [["Li", "2a", 0, 0, 0], ["Li", "4g", 0, 0.333, 0], ["Cr", "4h", 0, 0.1686, 0.5], ["Zr", "2d", 0, 0.5, 0.5], ["S", "4i", 0.2363, 0, 0.7342], ["S", "8j", 0.2456, 0.1703, 0.266]], "relaxed_in": "r²SCAN", "starting_structure": "a calculated one from the Alexandria database"}, "ground_state": {"method": "r²SCAN", "program": "our DFT code", "energy_above_hull_meV_per_atom": 41, "magnetic_order": "antiferromagnetic"}, "notes_on_the_results": {"notes": ["The remaining notes are on the crystal's structure and ground state.", "The ground state's Fermi level lies about 0.2 eV above a gap of about 1.5 eV, with 2 electrons between them for every 24 atoms."]}, "run_times": {"this_property": ["Our DFT code, r²SCAN single point with Bader charges (24 atoms, 256 k-points, spin-polarised): 34 s on 16 vCPUs (AMD EPYC)."]}}